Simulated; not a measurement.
{"subject": "Diffusion of one Nb adatom at a B step (with a triangular microfacet) of Co(0001)", "series": ["Adatoms at a B step (with a triangular microfacet) of Co(0001), in which the adatom changes", "Nb adatoms at a B step (with a triangular microfacet) of metals' close-packed faces, in which the substrate's metal changes"], "substrate": "The cell has Co₁₀₈ and one adatom, in 7.55 × 17.90 Å at 90°, and is 24.6 Å high. It was cut from the hcp crystal (a = 2.516 Å in RPBE, and r²SCAN+rVV10's c/a of 1.626), with close-packed rows along x, and its lowest 54 atoms are held. The slab is the vicinal (1 0 -1 8) face, whose straight steps have no kinks and lie only four or five rows apart. In RPBE the slab's moments of over 0.3 μB are all parallel. The clean slab was relaxed in each semilocal method, also from one random shake, which found nothing lower by over 0.02 eV. No other reconstruction was tried, whatever the real face does.", "method": {"RPBE": "Plane-wave PAW in the DFT code, with a cutoff of 420 eV (the middle of a smooth one), 4 × 2 k-points shifted off Γ, Gaussian smearing of 0.15 eV extrapolated to zero, and a dipole correction. Spin is collinear, with a free moment. Each site and saddle is converged to 0.03 eV/Å on DFT's own forces, and each saddle's DFT curvature along its path is negative or nearly zero, unless a doubt says otherwise. Forces had an SCF tolerance of 1e-6 eV an atom, which is looser than the default. Each energy had the default, and the program's search for lower electronic states. In a magnetic slab that search keeps the order of the slab's moments.", "r²SCAN+rVV10": "Converged in the same way at its own lattice constant (-2.1%), with a cutoff of 510 eV. RPBE's points didn't give its barriers, so it had a search of its own, from those paths.", "search": "The learned potential PET-OMat-S v1.0.0, corrected to this case's 67 RPBE points, proposed the structures. From 16 unlike places it found 8 sites and traced 8 paths between sites, and 2 exchanges with one surface atom, of which DFT followed the lowest if it came within about 0.6 eV of the hops. Every energy here is DFT's, but which sites a saddle joins, and the stability of each point in other directions, rest on that corrected potential.", "left_out": "The energies have no zero-point or thermal part, and no spin–orbit coupling. The cell is neutral, and the surface has no defects but those named."}, "known_errors": ["Against 5 measured barriers along steps, r²SCAN+rVV10's median error is 35% (0.27 eV), and against 10 measured Ehrlich–Schwoebel barriers it is 0.15 eV (120% of their mean size), with 0.68 eV the worst. PBEsol's are 39% and 136%, and RPBE's 30% and 98%. Always guessing the median measured value would err by 18% and 0.05 eV (44%), so both miss our marks. It was noticed afterwards that one measured descent probably counts from a trap at the step's brink. Counted so, r²SCAN+rVV10's median error falls to 0.10 eV (85%), which still misses. Real steps have kinks, at which descent can be easier. On flat faces, mostly of metals, r²SCAN+rVV10's barriers have a median error of 26% against 87 measurements, which misses our mark of 20%.", "Against 26 measured adsorption energies of metal atoms, nearly all on metals, r²SCAN+rVV10's median error is 26% (0.53 eV; always guessing the measured median gives 15%), and it binds too strongly in 21. That misses our mark of 10%.", "A harder search from other starts, begun on another potential, was made for 7 random cases of this sort (1 slower one had not ended, and may do worse). It changed none of 27 barriers by over 0.03 eV, and 1 more had a value in only one of the searches. Rearranged structures are only met by chance, and it met one over 0.1 eV below the usual search's lowest in none of those cases.", "In 4 random cases at steps, one more layer with a finer k-mesh and more vacuum changed barriers by a mean of 0.02 eV (4% of their mean size) and at most 0.05 eV, and adsorption energies by a mean of 0.01 eV (1% or less of their mean size) and at most 0.01 eV. It changed one case's Ehrlich–Schwoebel barriers by more, from +0.09 to -0.06 eV by a hop, and from -0.07 to -0.16 by exchange. Wider terraces weren't tried. "], "meanings": "An adsorption energy is from the clean slab and the free atom, and is negative where the atom binds. The terrace's hop runs along the step, between the first and second rows behind the edge's own. A barrier for descending counts from the lowest site at the brink, or from the terrace's if the brink has none. An Ehrlich–Schwoebel barrier is the descent's saddle less that of the terrace's hop. In an exchange the adatom takes the place of an atom of the edge, and pushes it out to the step's foot. Exchange on the terrace and along the foot isn't covered, though on some (100) faces it is the terrace's easier move.", "energies_eV": {"barrier for hopping on the terrace": {"RPBE": 0.241, "r²SCAN+rVV10": 0.207}, "barrier for hopping along the step's foot": {"RPBE": 0.244, "r²SCAN+rVV10": 0.182}, "barrier for descending by a hop": {"RPBE": 0.962, "r²SCAN+rVV10": 1.062}, "Ehrlich–Schwoebel barrier, by a hop": {"RPBE": 0.888, "r²SCAN+rVV10": 1.016}, "barrier for descending by exchange": {"RPBE": 0.269, "r²SCAN+rVV10": 0.24}, "Ehrlich–Schwoebel barrier, by exchange": {"RPBE": 0.196, "r²SCAN+rVV10": 0.195}, "energy at the step's foot, from the terrace": {"RPBE": -0.574, "r²SCAN+rVV10": -0.663}, "adsorption energy at the step's foot": {"RPBE": -5.854, "r²SCAN+rVV10": -6.093}}, "rates_per_second": {"about": "At 25, 100, 250 and 400 °C, for crossing one copy of that saddle from the site that its barrier counts from, by transition-state theory with no tunnelling or recrossing. Every method takes RPBE's prefactors, which treat the adatom alone, on a held slab, as a quantum harmonic oscillator. The prefactors haven't been checked against measurements, and an error of 0.1 eV in a barrier changes a rate 49-fold at 25 °C and 5.6-fold at 400 °C.", "hopping on the terrace": {"prefactor": "2.5e12, 2.5e12, 2.5e12, 2.5e12 (from vibrations of 2.6, 2.7 and 6.5 THz at the site, and 3.0 and 6.3 THz across the saddle)", "RPBE": "2.1e8, 1.4e9, 1.2e10, 4.0e10", "r²SCAN+rVV10": "8.0e8, 4.0e9, 2.6e10, 7.1e10"}, "hopping along the step's foot": {"prefactor": "1.6e12, 1.6e12, 1.6e12, 1.6e12 (from vibrations of 1.9, 3.2 and 5.4 THz at the site, and 4.1 and 5.0 THz across the saddle)", "RPBE": "1.2e8, 8.1e8, 7.2e9, 2.4e10", "r²SCAN+rVV10": "1.3e9, 5.6e9, 2.8e10, 7.0e10"}, "descending by a hop": {"prefactor": "2.3e12, 2.3e12, 2.3e12, 2.3e12 (from vibrations of 2.4, 2.9 and 6.3 THz at the site, and 3.7 and 5.2 THz across the saddle)", "RPBE": "1.2e-4, 2.3e-1, 1.2e3, 1.4e5", "r²SCAN+rVV10": "2.5e-6, 1.0e-2, 1.3e2, 2.5e4"}, "descending by exchange": {"prefactor": "2.5e12, 2.5e12, 2.5e12, 2.5e12 (assumed to be that for hopping on the terrace, so these rates may be tenfold off or more)", "RPBE": "7.2e7, 5.9e8, 6.5e9, 2.4e10", "r²SCAN+rVV10": "2.2e8, 1.4e9, 1.2e10, 4.0e10"}}, "sites_and_saddles_in_RPBE": {"terrace site": {"nearest_neighbours_A": "1 Co at 2.26, 2 Co at 2.27", "distance_beyond_the_edge's_row_A": -3.56, "height_over_the_edge's_row_A": 1.77, "most_displaced_atom_of_the_slab": "Co, by 0.09 Å", "adatom's_Bader_charge_e": 0.7, "adatom's_Hirshfeld_moment_muB_along_the_top_layer's": -0.96, "change_in_the_work_function_eV": -0.54, "atoms_around_the_adatom_A": "Nb 0.00 0.00 0.00; Co 0.00 1.85 -1.29; Co 1.32 -0.36 -1.81; Co -1.32 -0.36 -1.81; Co 2.50 1.75 -1.29; Co -2.51 1.75 -1.29; Co 0.00 -2.43 -2.26; Co 0.00 0.83 -3.60; Co 1.26 3.88 -0.91; Co -1.27 3.88 -0.91"}, "saddle on the terrace": {"energy_over_the_terrace_site_eV": 0.241, "nearest_neighbours_A": "1 Co at 2.22, 1 Co at 2.23, 1 Co at 2.47", "distance_beyond_the_edge's_row_A": -3.08, "height_over_the_edge's_row_A": 1.81, "most_displaced_atom_of_the_slab": "Co, by 0.11 Å", "adatom's_Bader_charge_e": 0.68, "adatom's_Hirshfeld_moment_muB_along_the_top_layer's": -1.07, "change_in_the_work_function_eV": -0.56, "adatom's_rough_share_of_the_motion_along_the_path": 0.9, "atoms_around_the_adatom_A": "Nb 0.00 0.00 0.00; Co 0.38 -0.86 -2.01; Co -0.97 1.39 -1.45; Co 1.59 1.29 -1.39; Co -2.16 -0.79 -1.91; Co 2.86 -0.79 -1.94; Co 0.33 3.40 -1.06; Co -0.93 0.37 -3.75; Co -0.92 -2.90 -2.45; Co -3.45 1.31 -1.47; Co 1.60 0.37 -3.74; Co 0.33 2.50 -3.25; Co 1.60 -2.91 -2.46"}, "site at the brink": {"energy_over_the_terrace_site_eV": 0.167, "nearest_neighbours_A": "2 Co at 2.25, 1 Co at 2.32", "distance_beyond_the_edge's_row_A": -1.47, "height_over_the_edge's_row_A": 1.77, "most_displaced_atom_of_the_slab": "Co, by 0.08 Å", "adatom's_Bader_charge_e": 0.66, "adatom's_Hirshfeld_moment_muB_along_the_top_layer's": -1.08, "change_in_the_work_function_eV": -0.55, "atoms_around_the_adatom_A": "Nb 0.00 0.00 0.00; Co -1.33 -0.30 -1.79; Co 1.33 -0.30 -1.79; Co 0.00 1.87 -1.38; Co 0.00 -2.35 -2.25; Co -2.51 1.81 -1.36; Co 2.51 1.81 -1.36; Co 0.00 0.92 -3.59; Co -2.52 -2.37 -2.30; Co 2.53 -2.37 -2.30; Co -3.77 -0.25 -1.80"}, "saddle of the descent by a hop": {"energy_over_the_terrace_site_eV": 1.129, "nearest_neighbours_A": "2 Co at 2.15", "distance_beyond_the_edge's_row_A": 0.69, "height_over_the_edge's_row_A": 1.45, "most_displaced_atom_of_the_slab": "Co, by 0.14 Å", "adatom's_Bader_charge_e": 0.62, "adatom's_Hirshfeld_moment_muB_along_the_top_layer's": -1.31, "change_in_the_work_function_eV": -0.57, "adatom's_rough_share_of_the_motion_along_the_path": 0.88, "atoms_around_the_adatom_A": "Nb 0.00 0.00 0.00; Co -1.39 -0.37 -1.59; Co 1.39 -0.37 -1.59; Co 0.00 -2.40 -1.90; Co 0.00 0.92 -3.17; Co -2.53 -2.46 -2.00; Co 2.53 -2.46 -2.00; Co -3.77 -0.32 -1.54; Co 1.24 -1.27 -3.80; Co -1.24 -1.27 -3.80"}, "saddle of the descent by exchange": {"energy_over_the_terrace_site_eV": 0.437, "nearest_neighbours_A": "1 Co at 2.30, 2 Co at 2.31, 1 Co at 2.75, 1 Co at 2.76", "distance_beyond_the_edge's_row_A": -0.57, "height_over_the_edge's_row_A": 1.02, "most_displaced_atom_of_the_slab": "Co, by 1.47 Å, with its neighbours 1 Nb at 2.30, 1 Co at 2.36, 1 Co at 2.38 Å", "adatom's_Bader_charge_e": 0.73, "adatom's_Hirshfeld_moment_muB_along_the_top_layer's": -0.84, "change_in_the_work_function_eV": -0.38, "adatom's_rough_share_of_the_motion_along_the_path": 0.44, "atoms_around_the_adatom_A": "Nb 0.00 0.00 0.00; Co 0.04 2.23 -0.56; Co -1.32 -1.36 -1.32; Co 1.34 -1.35 -1.31; Co -2.48 0.86 -0.83; Co 2.49 0.86 -0.83; Co 0.01 -0.10 -2.97; Co -1.25 2.05 -2.55; Co 1.27 2.05 -2.56; Co 0.01 -3.40 -1.77; Co -2.50 -0.10 -3.05; Co 2.52 -0.10 -3.05; Co -3.77 -1.23 -1.26"}, "site at the step's foot": {"energy_over_the_terrace_site_eV": -0.574, "nearest_neighbours_A": "1 Co at 2.37, 2 Co at 2.38, 1 Co at 2.58, 1 Co at 2.59", "distance_beyond_the_edge's_row_A": 2.25, "height_over_the_edge's_row_A": -0.12, "most_displaced_atom_of_the_slab": "Co, by 0.10 Å", "adatom's_Bader_charge_e": 0.77, "adatom's_Hirshfeld_moment_muB_along_the_top_layer's": -0.98, "change_in_the_work_function_eV": -0.25, "atoms_around_the_adatom_A": "Nb 0.00 0.00 0.00; Co -1.29 1.16 -1.61; Co 0.00 -1.02 -2.15; Co 1.30 1.16 -1.61; Co -1.26 -2.23 -0.37; Co 1.26 -2.23 -0.37; Co -2.50 -0.96 -1.98; Co 2.51 -0.96 -1.98; Co 0.00 3.22 -1.14; Co 0.00 0.88 -3.72"}, "saddle along the step's foot": {"energy_over_the_terrace_site_eV": -0.33, "nearest_neighbours_A": "1 Co at 2.25, 1 Co at 2.27, 2 Co at 2.55", "distance_beyond_the_edge's_row_A": 2.09, "height_over_the_edge's_row_A": -0.03, "most_displaced_atom_of_the_slab": "Co, by 0.19 Å", "adatom's_Bader_charge_e": 0.77, "adatom's_Hirshfeld_moment_muB_along_the_top_layer's": -0.98, "change_in_the_work_function_eV": -0.28, "adatom's_rough_share_of_the_motion_along_the_path": 0.91, "atoms_around_the_adatom_A": "Nb 0.00 0.00 0.00; Co 0.00 1.40 -1.76; Co 0.00 -2.23 -0.41; Co 1.25 -0.80 -2.07; Co -1.26 -0.80 -2.07; Co 2.50 -2.01 -0.41; Co -2.51 -2.01 -0.41; Co 2.51 1.30 -1.63; Co -2.52 1.30 -1.63; Co 1.26 3.42 -1.22; Co -1.26 3.42 -1.22; Co 0.00 -2.98 -2.66; Co 1.27 1.04 -3.79; Co -1.28 1.04 -3.79"}}, "clean_surface": {"work_function_eV": {"RPBE": 4.44, "r²SCAN+rVV10": 4.71}, "largest_Hirshfeld_moment_of_an_atom_muB": {"RPBE": 1.9, "r²SCAN+rVV10": 2.01}}, "free_atom": {"moment_muB": {"RPBE": 5.0, "r²SCAN+rVV10": 5.0}}, "run_times": ["r²SCAN+rVV10 relaxation of a bulk metal in the DFT code (2 atoms): 14 s on 8 vCPUs (AMD EPYC).", "r²SCAN+rVV10 relaxation of a clean slab (108 atoms): 947 s on 16 vCPUs (AMD EPYC).", "RPBE relaxation of a bulk metal in the DFT code (2 atoms): 13 s on 8 vCPUs (AMD EPYC).", "RPBE relaxation of a clean slab, 2 runs (108 atoms): 73 to 461 s each on 16 vCPUs (AMD EPYC).", "search for sites and paths on the learned potential PET-OMat-S v1.0.0 (109 atoms): 418 s on 8 vCPUs (Intel Xeon).", "RPBE single points that steer the search in the DFT code, 7 runs (109 atoms): 20 to 40 s each on one H100.", "search for sites and paths on the learned potential PET-OMat-S v1.0.0, corrected to the DFT points so far, 10 runs (109 atoms): 228 to 619 s each on 8 vCPUs (AMD EPYC, Intel Xeon).", "RPBE points that settle a minimum, and its search for lower states, in the DFT code, 4 runs (109 atoms): 42 to 77 s each on one H100.", "RPBE points that settle a saddle, and its search for lower states, in the DFT code, 7 runs (109 atoms): 56 to 227 s each on one H100.", "RPBE single point of a clean slab, with the search for lower states, in the DFT code (108 atoms): 435 s on 16 vCPUs (AMD EPYC).", "RPBE states of a free atom in the DFT code (1 atoms): 17 s on 8 vCPUs (AMD EPYC).", "RPBE single points for the adatom's vibrations in the DFT code, 6 runs (109 atoms): 42 to 56 s each on one H100.", "r²SCAN+rVV10 single point of a clean slab, with the search for lower states, in the DFT code (108 atoms): 1,013 s on 16 vCPUs (AMD EPYC).", "r²SCAN+rVV10 states of a free atom in the DFT code (1 atoms): 89 s on 8 vCPUs (AMD EPYC).", "r²SCAN+rVV10 points that settle a minimum, and its search for lower states, in the DFT code, 5 runs (109 atoms): 79 to 94 s each on one H100.", "r²SCAN+rVV10 points that settle a saddle, and its search for lower states, in the DFT code, 5 runs (109 atoms): 102 to 183 s each on one H100.", "r²SCAN+rVV10 single points that steer the search in the DFT code (109 atoms): 53 s on one H100.", "search for sites and paths on the learned potential PET-OMat-S v1.0.0, corrected to the DFT points so far (109 atoms): 402 s on 16 vCPUs (AMD EPYC)."]}